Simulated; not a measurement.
{"material": "amorphous Si₂Y₂O₇ on monolayer WSe₂", "family": "amorphous insulators on monolayer channels", "design": {"channel": "WSe2", "host": "Y", "guest": "Si", "share": 0.5, "nitrogen": 0}, "what": "one periodic stack of amorphous Si₂Y₂O₇ and monolayer WSe₂, with two interfaces", "formula": "W12Y24H8O88Se24Si24", "method": "A stack is periodic, with one perfect trigonal prismatic sheet of 12 formula units between the two faces of a film of the insulator. The film was melted and quenched alone by the learned potential PET-MAD, with every mass set to 25 u, and four hydrogens on each face, which extra anions balance (two H₂O in an oxide). Restraints kept it within 21 Å, the anions apart, and each hydrogen on an anion near its face. That potential, with D3's dispersion, laid the sheet on the film and set the stack's height. Then r²SCAN+rVV10 relaxed its atoms for up to about eight steps at Γ, and r²SCAN at one other k-point lined up the sheet and the film's middle by the potentials at their atoms. The insulator's edges are medians over 6 cells of the glass alone, which PET-MAD quenched and r²SCAN relaxed. They are from PBE0 with 1/ε∞ of exact exchange, in one snapshot of PET-MAD's zero-point and 300 K vibrations. The sheet is cut from the 2H crystal, as r²SCAN+rVV10 relaxes that. Its edges are the free sheet's in HSE06, each moved as spin–orbit coupling moves r²SCAN's. The code is our DFT code, but for the crystal, the spin–orbit shifts and the glass's ε∞, which are VASP's.", "check_against_measurements": {"summary": "This method failed its check, against 20 barriers for holes by photoemission on MoS₂ and WS₂ of one or more layers. A change of insulator was 1.31 eV off (root mean square), where 0.5 was allowed and predicting no change gives 1.28. The values were 1.0 eV off, and the worst, one each of TiO₂ and ZnO, 2.5 eV. Three changes of channel on silica were 0.95 eV off, against 0.57. Six conduction edges by internal photoemission were from 0.4 eV too low to 1.4 eV too high. These figures are from before hydrogen was tethered to the anions in the melt. The channel's gap, which the barrier for electrons subtracts, is unchecked, as are the density, the permittivity and the bonds.", "properties": {}}, "caveats": ["The barriers rest on the dipoles of the film's faces, which the potential and the assumed amount of hydrogen set, and the standard errors leave that out. The potential feels no long-range field, and nothing keeps a film unpolarised. So a stack's barriers are for the film's middle, between faces whose own can differ by 2 eV. An insulator that is grown on a sheet may meet it quite differently, and its screening of the sheet's gap isn't included.", "A stack has a gap if r²SCAN gives it over 0.3 eV at its one k-point. The others are averaged in, and the mean is unsound if they are the majority.", "By our own rule, a cell is partly crystallised if its cations' strongest Bragg peak is over half a perfect crystal's. Glassy ones have 0.15 to 0.4 of it, and some lie between.", "The hybrid's gaps of these glasses can miss those of real films by about 2 eV either way. Silica's is 9.9 eV against a measured 8.9 (Afanas'ev and Stesmans, 2000).", "The quick quench leaves defects in some films, such as molecules of water, or silicon with under four anions."], "against_photoemission": "This very pair wasn't compared. In the check's SiO₂ on multilayer WSe₂, the insulator's conduction edge over the channel's valence edge is 0.41 eV below one group's measured value. This design may miss by another amount.", "this_stack": {"electron_barrier_ev": 1.33, "hole_barrier_ev": 4.201, "r2scan_gap_at_one_k_point_ev": 2.256}, "mean_of_all_stacks": {"electron_barrier_ev": 1.952, "hole_barrier_ev": 3.581, "percent_with_a_gap": 100.0}, "partly_crystallised": false, "strongest_bragg_peak_of_the_cations": 0.226, "closest_pair_across_without_hydrogen": {"atoms": "Se–O", "angstrom": 2.91}, "hydrogens_on_no_anion": 0, "oxygens_with_two_or_more_hydrogens": 0, "silicons_with_under_four_anions": 0, "quench_ps": 14.4, "structure_from_learned_potential": {"lattice_angstrom": [[11.424, 0.0, 0.0], [-5.712, 9.894, 0.0], [0.0, 0.0, 26.788]], "sites_fractional": [["W", 0.1672, 0.6932, 0.0489], ["Se", 0.8339, 0.3601, 0.9869], ["Se", 0.8346, 0.361, 0.1114], ["W", 0.3338, 0.0271, 0.0494], ["Se", 0.0007, 0.6937, 0.9869], ["Se", 0.0011, 0.6936, 0.1108], ["W", 0.1667, 0.193, 0.0492], ["Se", 0.8347, 0.861, 0.9869], ["Se", 0.8339, 0.8604, 0.1111], ["W", 0.3343, 0.5277, 0.0487], ["Se", 0.0009, 0.1938, 0.987], ["Se", 0.0008, 0.1939, 0.1115], ["W", 0.5011, 0.8615, 0.048], ["Se", 0.1672, 0.5267, 0.987], ["Se", 0.1684, 0.5274, 0.1111], ["W", 0.501, 0.3615, 0.0501], ["Se", 0.1682, 0.0271, 0.9871], ["Se", 0.1672, 0.0267, 0.1115], ["W", 0.6677, 0.6944, 0.0488], ["Se", 0.3349, 0.36, 0.9873], ["Se", 0.3327, 0.3607, 0.1108], ["W", 0.8346, 0.0277, 0.0491], ["Se", 0.5013, 0.6938, 0.9863], ["Se", 0.5008, 0.6961, 0.1096], ["W", 0.6685, 0.1945, 0.0494], ["Se", 0.3331, 0.8608, 0.9869], ["Se", 0.3347, 0.8601, 0.1107], ["W", 0.8344, 0.5269, 0.0491], ["Se", 0.5012, 0.1957, 0.9888], ["Se", 0.5009, 0.1939, 0.1117], ["W", 0.0011, 0.8606, 0.0491], ["Se", 0.667, 0.5263, 0.9873], ["Se", 0.6681, 0.5288, 0.1114], ["W", 0.0006, 0.3603, 0.0492], ["Se", 0.6684, 0.0289, 0.9867], ["Se", 0.6669, 0.0264, 0.1109], ["O", 0.0232, 0.2377, 0.264], ["O", 0.0346, 0.3008, 0.649], ["Y", 0.9287, 0.0876, 0.3292], ["O", 0.9925, 0.0578, 0.5904], ["Y", 0.2709, 0.5729, 0.3473], ["O", 0.4154, 0.5739, 0.742], ["O", 0.4472, 0.3744, 0.7696], ["O", 0.1241, 0.5461, 0.6714], ["O", 0.3952, 0.7975, 0.3516], ["Si", 0.8069, 0.3995, 0.8101], ["O", 0.1404, 0.1152, 0.4864], ["O", 0.8144, 0.5086, 0.543], ["O", 0.7639, 0.1247, 0.3034], ["Si", 0.1842, 0.007, 0.3475], ["Y", 0.3561, 0.1678, 0.5105], ["O", 0.7265, 0.1964, 0.4686], ["Si", 0.659, 0.4633, 0.5272], ["O", 0.6503, 0.0414, 0.805], ["O", 0.6419, 0.3425, 0.3129], ["Si", 0.347, 0.4397, 0.4522], ["Si", 0.6836, 0.9671, 0.4097], ["Y", 0.7974, 0.2808, 0.5423], ["O", 0.9107, 0.6649, 0.6224], ["O", 0.401, 0.341, 0.4678], ["O", 0.1934, 0.504, 0.5796], ["O", 0.6022, 0.5372, 0.5632], ["O", 0.4478, 0.0724, 0.4622], ["Y", 0.3928, 0.5177, 0.5779], ["Y", 0.3479, 0.8612, 0.4229], ["Y", 0.6252, 0.7436, 0.4982], ["Si", 0.2694, 0.5903, 0.8253], ["O", 0.2041, 0.0247, 0.6668], ["O", 0.3968, 0.5666, 0.4929], ["O", 0.8792, 0.9151, 0.6724], ["Y", 0.9934, 0.9228, 0.451], ["O", 0.4004, 0.29, 0.2284], ["Y", 0.0398, 0.6619, 0.8061], ["Y", 0.0424, 0.387, 0.7311], ["O", 0.2009, 0.3254, 0.7358], ["O", 0.9667, 0.4183, 0.4953], ["O", 0.552, 0.7609, 0.268], ["O", 0.8436, 0.5282, 0.8436], ["O", 0.0886, 0.5581, 0.3133], ["Y", 0.9375, 0.2908, 0.4308], ["O", 0.8484, 0.1908, 0.7479], ["O", 0.9162, 0.4621, 0.7644], ["Y", 0.7249, 0.7273, 0.3317], ["O", 0.1322, 0.9598, 0.2892], ["Si", 0.0821, 0.4469, 0.6239], ["O", 0.4269, 0.716, 0.6628], ["O", 0.8409, 0.9132, 0.5134], ["O", 0.2049, 0.8734, 0.8323], ["O", 0.5477, 0.7474, 0.5707], ["O", 0.055, 0.0095, 0.3754], ["O", 0.2945, 0.4606, 0.8214], ["Si", 0.7506, 0.8746, 0.7052], ["O", 0.9507, 0.4527, 0.5989], ["O", 0.1874, 0.6371, 0.4201], ["Y", 0.0579, 0.1078, 0.6649], ["O", 0.0774, 0.6885, 0.5482], ["O", 0.7516, 0.0565, 0.5681], ["Si", 0.8106, 0.1488, 0.807], ["O", 0.4679, 0.5069, 0.6521], ["Si", 0.1351, 0.2394, 0.5121], ["Y", 0.4399, 0.3368, 0.3043], ["O", 0.6063, 0.2878, 0.4096], ["O", 0.9456, 0.8738, 0.8309], ["O", 0.1636, 0.897, 0.4793], ["O", 0.7152, 0.5364, 0.3802], ["Si", 0.7053, 0.3879, 0.3665], ["O", 0.1322, 0.5512, 0.8603], ["Y", 0.6154, 0.0803, 0.7257], ["O", 0.1753, 0.3612, 0.4681], ["O", 0.6539, 0.3218, 0.7855], ["O", 0.3189, 0.1497, 0.345], ["O", 0.7587, 0.7591, 0.4217], ["O", 0.3913, 0.7296, 0.8433], ["Si", 0.5932, 0.1557, 0.4359], ["Y", 0.7024, 0.595, 0.638], ["Si", 0.3345, 0.4224, 0.7671], ["O", 0.3104, 0.7996, 0.5121], ["Y", 0.1759, 0.5696, 0.4986], ["Y", 0.5546, 0.9104, 0.6129], ["O", 0.6744, 0.5495, 0.4763], ["O", 0.9204, 0.7212, 0.3168], ["Si", 0.9274, 0.9792, 0.7936], ["Y", 0.4374, 0.9365, 0.8324], ["O", 0.9837, 0.7972, 0.2188], ["O", 0.7831, 0.8934, 0.7643], ["Si", 0.4809, 0.6254, 0.6883], ["O", 0.8442, 0.0675, 0.4178], ["O", 0.6548, 0.3935, 0.6412], ["O", 0.9331, 0.6867, 0.4381], ["O", 0.4786, 0.0459, 0.8995], ["Y", 0.0352, 0.6579, 0.3686], ["O", 0.3533, 0.5001, 0.2895], ["O", 0.1118, 0.778, 0.7381], ["Si", 0.7756, 0.6282, 0.4305], ["O", 0.5902, 0.3026, 0.527], ["Si", 0.9794, 0.8441, 0.2758], ["O", 0.355, 0.9085, 0.6392], ["Si", 0.4986, 0.2661, 0.7687], ["O", 0.6484, 0.7097, 0.6958], ["Si", 0.2979, 0.0086, 0.6254], ["Si", 0.1973, 0.8385, 0.5276], ["O", 0.0257, 0.3022, 0.359], ["Y", 0.2674, 0.7459, 0.7044], ["O", 0.8728, 0.8985, 0.2835], ["O", 0.8576, 0.412, 0.3749], ["Si", 0.49, 0.6004, 0.2589], ["Si", 0.5542, 0.2381, 0.6498], ["O", 0.1966, 0.5978, 0.773], ["O", 0.2361, 0.9619, 0.5683], ["O", 0.3701, 0.4907, 0.3963], ["Y", 0.2193, 0.9868, 0.7536], ["O", 0.9722, 0.1914, 0.519], ["O", 0.0554, 0.0404, 0.7567], ["O", 0.1962, 0.8841, 0.3747], ["O", 0.3989, 0.1333, 0.7987], ["O", 0.2509, 0.2964, 0.5547], ["O", 0.4192, 0.1665, 0.6131], ["O", 0.5818, 0.8697, 0.452], ["O", 0.474, 0.5552, 0.2005], ["O", 0.624, 0.1451, 0.6438], ["Y", 0.5674, 0.9362, 0.3059], ["O", 0.6856, 0.8917, 0.3579], ["O", 0.4068, 0.93, 0.747], ["O", 0.5975, 0.0489, 0.3934], ["O", 0.6637, 0.9431, 0.6859], ["Si", 0.8818, 0.0419, 0.551], ["O", 0.9066, 0.0894, 0.8266], ["Y", 0.9277, 0.349, 0.3001], ["O", 0.5966, 0.5613, 0.2855], ["O", 0.8314, 0.2825, 0.837], ["O", 0.5005, 0.2132, 0.7096], ["Si", 0.9428, 0.5885, 0.5809], ["H", 0.0035, 0.2008, 0.2307], ["H", 0.8977, 0.7361, 0.204], ["H", 0.4415, 0.4575, 0.2004], ["H", 0.3227, 0.2114, 0.2151], ["H", 0.8718, 0.8226, 0.8536], ["H", 0.193, 0.9176, 0.8609], ["H", 0.1344, 0.5418, 0.8962], ["H", 0.5142, 0.1414, 0.8966]]}, "structure_after_r2scan": {"lattice_angstrom": [[11.424, 0.0, 0.0], [-5.712, 9.894, 0.0], [0.0, 0.0, 26.788]], "sites_fractional": [["W", 0.1482, 0.7088, 0.0441], ["Se", 0.8145, 0.3739, 0.9812], ["Se", 0.8142, 0.3748, 0.1064], ["W", 0.3147, 0.0412, 0.0437], ["Se", 0.9816, 0.7079, 0.9811], ["Se", 0.9805, 0.7072, 0.1056], ["W", 0.1482, 0.2082, 0.044], ["Se", 0.8146, 0.8749, 0.9815], ["Se", 0.815, 0.8741, 0.1064], ["W", 0.3161, 0.5419, 0.0443], ["Se", 0.9812, 0.2078, 0.9817], ["Se", 0.9816, 0.2077, 0.1067], ["W", 0.4813, 0.8752, 0.0433], ["Se", 0.1481, 0.5409, 0.983], ["Se", 0.1482, 0.5416, 0.1064], ["W", 0.4814, 0.3757, 0.0447], ["Se", 0.1483, 0.0417, 0.9813], ["Se", 0.1481, 0.041, 0.1062], ["W", 0.648, 0.7082, 0.0439], ["Se", 0.3152, 0.3751, 0.9818], ["Se", 0.3138, 0.3745, 0.1066], ["W", 0.8151, 0.0413, 0.0443], ["Se", 0.4816, 0.7081, 0.9813], ["Se", 0.4821, 0.7103, 0.106], ["W", 0.6481, 0.2081, 0.0439], ["Se", 0.3139, 0.8744, 0.9812], ["Se", 0.3151, 0.8751, 0.1062], ["W", 0.8144, 0.5407, 0.0434], ["Se", 0.4814, 0.2104, 0.9826], ["Se", 0.4812, 0.2078, 0.1065], ["W", 0.9815, 0.8746, 0.0437], ["Se", 0.6473, 0.541, 0.9815], ["Se", 0.6496, 0.5424, 0.1063], ["W", 0.9802, 0.3736, 0.0443], ["Se", 0.6496, 0.0421, 0.9816], ["Se", 0.6475, 0.0409, 0.1063], ["O", 0.0364, 0.2347, 0.2673], ["O", 0.0346, 0.2958, 0.6495], ["Y", 0.9384, 0.0858, 0.3314], ["O", 0.9933, 0.0509, 0.593], ["Y", 0.2799, 0.5713, 0.3479], ["O", 0.4102, 0.5635, 0.7418], ["O", 0.4382, 0.3608, 0.7681], ["O", 0.1255, 0.5416, 0.6726], ["O", 0.4073, 0.7961, 0.3529], ["Si", 0.8063, 0.3977, 0.8131], ["O", 0.1435, 0.1116, 0.4875], ["O", 0.8194, 0.5018, 0.5424], ["O", 0.775, 0.1256, 0.3068], ["Si", 0.1934, 0.0056, 0.3506], ["Y", 0.3585, 0.1601, 0.5099], ["O", 0.7332, 0.1934, 0.4705], ["Si", 0.6632, 0.4579, 0.528], ["O", 0.6487, 0.0365, 0.8059], ["O", 0.6421, 0.3358, 0.314], ["Si", 0.3517, 0.4351, 0.4531], ["Si", 0.6926, 0.9645, 0.4106], ["Y", 0.8042, 0.275, 0.544], ["O", 0.9148, 0.6626, 0.6212], ["O", 0.4056, 0.3365, 0.4691], ["O", 0.1996, 0.5006, 0.5814], ["O", 0.6104, 0.5354, 0.5642], ["O", 0.455, 0.0679, 0.4629], ["Y", 0.3986, 0.5119, 0.5785], ["Y", 0.3588, 0.8568, 0.424], ["Y", 0.6314, 0.7379, 0.4992], ["Si", 0.268, 0.5813, 0.8262], ["O", 0.2079, 0.021, 0.6696], ["O", 0.4024, 0.5626, 0.4937], ["O", 0.8804, 0.903, 0.6743], ["Y", 0.9981, 0.9179, 0.4525], ["O", 0.4005, 0.2865, 0.2302], ["Y", 0.0427, 0.6556, 0.81], ["Y", 0.0371, 0.3825, 0.732], ["O", 0.1934, 0.3172, 0.7361], ["O", 0.9749, 0.4149, 0.4966], ["O", 0.5668, 0.7604, 0.2708], ["O", 0.851, 0.5268, 0.8475], ["O", 0.0977, 0.5563, 0.315], ["Y", 0.9435, 0.2895, 0.4313], ["O", 0.8457, 0.186, 0.7488], ["O", 0.9115, 0.4583, 0.766], ["Y", 0.7325, 0.7256, 0.3313], ["O", 0.1444, 0.9571, 0.2923], ["Si", 0.0862, 0.4431, 0.6249], ["O", 0.4291, 0.7099, 0.6636], ["O", 0.8458, 0.9094, 0.5145], ["O", 0.2041, 0.8691, 0.835], ["O", 0.5523, 0.7417, 0.5714], ["O", 0.0618, 0.0049, 0.3776], ["O", 0.2936, 0.4521, 0.8219], ["Si", 0.7515, 0.8662, 0.7066], ["O", 0.9557, 0.4496, 0.5994], ["O", 0.1961, 0.6343, 0.4213], ["Y", 0.058, 0.1014, 0.6676], ["O", 0.0831, 0.6843, 0.5488], ["O", 0.7546, 0.051, 0.5689], ["Si", 0.8083, 0.1449, 0.8081], ["O", 0.4717, 0.5011, 0.6527], ["Si", 0.1395, 0.2361, 0.5135], ["Y", 0.4436, 0.3351, 0.305], ["O", 0.615, 0.2858, 0.4111], ["O", 0.9463, 0.8726, 0.8333], ["O", 0.1701, 0.897, 0.4823], ["O", 0.7219, 0.5332, 0.3802], ["Si", 0.7105, 0.3838, 0.3667], ["O", 0.1308, 0.541, 0.861], ["Y", 0.6129, 0.0679, 0.7261], ["O", 0.1806, 0.3576, 0.4694], ["O", 0.6509, 0.3275, 0.7921], ["O", 0.3249, 0.1513, 0.3488], ["O", 0.7654, 0.755, 0.4225], ["O", 0.3888, 0.7228, 0.8429], ["Si", 0.6011, 0.153, 0.4371], ["Y", 0.7095, 0.5941, 0.6399], ["Si", 0.3286, 0.4122, 0.7671], ["O", 0.3177, 0.7977, 0.5142], ["Y", 0.183, 0.567, 0.4998], ["Y", 0.5568, 0.9039, 0.613], ["O", 0.6793, 0.5442, 0.4768], ["O", 0.9301, 0.72, 0.3183], ["Si", 0.9261, 0.9755, 0.7957], ["Y", 0.4366, 0.9321, 0.8344], ["O", 0.9998, 0.7995, 0.2207], ["O", 0.7828, 0.8895, 0.7657], ["Si", 0.4813, 0.6178, 0.6891], ["O", 0.8528, 0.0654, 0.4197], ["O", 0.6635, 0.3921, 0.641], ["O", 0.9385, 0.6808, 0.4394], ["O", 0.4875, 0.0564, 0.8972], ["Y", 0.0434, 0.656, 0.3697], ["O", 0.3631, 0.5009, 0.2897], ["O", 0.113, 0.7698, 0.7406], ["Si", 0.7812, 0.6232, 0.431], ["O", 0.5914, 0.2968, 0.5287], ["Si", 0.9915, 0.844, 0.2775], ["O", 0.3611, 0.9066, 0.6431], ["Si", 0.5002, 0.261, 0.77], ["O", 0.6478, 0.7012, 0.6987], ["Si", 0.304, 0.0064, 0.6286], ["Si", 0.2039, 0.8357, 0.5298], ["O", 0.0357, 0.3018, 0.3607], ["Y", 0.27, 0.739, 0.707], ["O", 0.8852, 0.8989, 0.2851], ["O", 0.8634, 0.4085, 0.3743], ["Si", 0.5002, 0.6003, 0.259], ["Si", 0.5643, 0.2366, 0.651], ["O", 0.1935, 0.587, 0.774], ["O", 0.2432, 0.958, 0.5713], ["O", 0.3751, 0.486, 0.3972], ["Y", 0.215, 0.9775, 0.7564], ["O", 0.9771, 0.188, 0.5215], ["O", 0.053, 0.0342, 0.7581], ["O", 0.2069, 0.8832, 0.3776], ["O", 0.4002, 0.1243, 0.7978], ["O", 0.2549, 0.2926, 0.5561], ["O", 0.4248, 0.164, 0.6168], ["O", 0.5893, 0.8647, 0.4522], ["O", 0.4818, 0.5631, 0.1998], ["O", 0.6317, 0.142, 0.644], ["Y", 0.5782, 0.9366, 0.3062], ["O", 0.6968, 0.8917, 0.3586], ["O", 0.4066, 0.9206, 0.7494], ["O", 0.6076, 0.0474, 0.3948], ["O", 0.6665, 0.9353, 0.6859], ["Si", 0.8856, 0.0371, 0.5524], ["O", 0.9053, 0.0866, 0.8278], ["Y", 0.9388, 0.3469, 0.3005], ["O", 0.6052, 0.5584, 0.2851], ["O", 0.8297, 0.2781, 0.8381], ["O", 0.5174, 0.2143, 0.7116], ["Si", 0.9466, 0.5837, 0.5805], ["H", 0.0304, 0.2037, 0.2334], ["H", 0.9162, 0.7419, 0.2037], ["H", 0.4464, 0.4655, 0.1975], ["H", 0.3296, 0.2089, 0.2136], ["H", 0.8801, 0.8286, 0.8593], ["H", 0.1935, 0.9135, 0.8639], ["H", 0.1322, 0.5342, 0.8972], ["H", 0.5309, 0.153, 0.894]]}, "definitions": "The barrier for holes is the channel's valence edge less the insulator's, and that for electrons is the insulator's conduction edge less the channel's. By our own rule, the glass's valence edge passes over one filled level for every 20 anions, which in oxides usually puts it 0.2 to 0.7 eV under the highest, and with nitrogen can put it further. Its conduction edge passes over up to as many empty levels that are spread over fewer than ten atoms.", "run_times": ["r²SCAN and HSE06 on the channel in our DFT code, 2 runs (3 to 12 atoms): 24 to 45 s each on 16 vCPUs (AMD EPYC, Intel Xeon).", "melt, quench and vibrations of the glass with PET-MAD, 6 runs (110 atoms): 1,613 to 2,934 s each on 4 vCPUs (AMD EPYC).", "r²SCAN relaxation of the glass in our DFT code, 6 runs (110 atoms): 93 to 789 s each on 16 vCPUs (AMD EPYC, Intel Xeon).", "levels of the glass in our DFT code, once with HSE06 and twice with dielectric-dependent PBE0, 6 runs (110 atoms): 239 to 396 s each on 16 vCPUs (AMD EPYC, Intel Xeon).", "melt and quench of the film with PET-MAD, 16 runs (144 atoms): 1,553 to 2,821 s each on 4 vCPUs (AMD EPYC).", "relaxation of the sheet on the film with PET-MAD and D3, 16 runs (180 atoms): 412 to 850 s each on 4 vCPUs (AMD EPYC).", "r²SCAN+rVV10 relaxation of the stack in our DFT code, 16 runs (180 atoms): 55 to 160 s each on 16 vCPUs (AMD EPYC, Intel Xeon)."]}